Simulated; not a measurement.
{"formula": "Nb3SBrCl6", "space_group": "P3m1", "property": "orbital make-up of the electronic states", "method": {"name": "r²SCAN+rVV10, with Löwdin's projections of the states", "program": "our DFT code", "known_error": "In our tests on 61 crystals, our DFT code and VASP agreed within 0.05 eV on a centre and 1 point on a share nine times in ten, but another choice of orbitals often changes a share by 10 to 60% of itself, and typically moves a centre by 0.1 eV, or by 0.3 for an early metal's d and 0.7 for a metal's p."}, "notes": ["Our DFT code projects the states on free atoms' orbitals, made orthogonal by Löwdin's method, and our own script averages over energy, so counts and shares are approximate.", "A shell's centre is the mean energy of the middle 80% of its filled states, over all its element's atoms, and its marks are the means around their 10% and 90% points. Its count includes its share of the bonds, so a formally empty shell has one too.", "Energies are from the valence-band top, and states are counted down to −17 eV. A shell may have gaps between its marks, so its centre is a mean and needn't be a level. Weight in a distant band can pull a mark far out, and the centre too.", "The shares of the highest filled and the lowest empty state are means over any states that are degenerate with them. Those within 0.3 eV can differ, since a flatter band nearby can outweigh that state.", "The rest of the states lies in shells that aren't named, such as most elements' outer s, or in no orbital, as between the atoms. Most metals' empty p shells aren't projected on, so their neighbours' counts and shares take in part of that weight.", "These states are calculated without spin–orbit coupling, which would split Br 4p."], "caution": "The crystal's structure or ground state is in some doubt; see the notes after the results.", "structure": {"cell": {"a": 6.861, "c": 6.086}, "sites": [["Nb", "3d", 0.1375, 0.8625, 0], ["S", "1a", 0, 0, 0.287], ["Br", "1b", "1/3", "2/3", 0.7493], ["Cl", "3d", 0.5002, 0.4998, 0.2174], ["Cl", "3d", 0.8326, 0.1674, 0.7439]], "relaxed_in": "r²SCAN+rVV10", "starting_structure": "a calculated one from the Open Quantum Materials Database"}, "values": {"filled_shells": {"Nb 4d": {"electrons_per_atom": 3.9, "centre_eV": null, "lower_mark_eV": null, "upper_mark_eV": -0.1}, "S 3p": {"electrons_per_atom": 4.3, "centre_eV": -2.98, "lower_mark_eV": -4.9, "upper_mark_eV": -1.3}, "Br 4p": {"electrons_per_atom": 5.3, "centre_eV": -3.45, "lower_mark_eV": -5.5, "upper_mark_eV": -2.2}, "Cl 3p": {"electrons_per_atom": 5.3, "centre_eV": -4.16, "lower_mark_eV": -5.7, "upper_mark_eV": -2.5}}, "shares_within_0.3_eV_of_the_valence_band_top_percent": {"Nb 4d": 82, "Cl 3p": 9, "S 3p": 5, "Br 4p": 2, "the rest": 3}, "shares_within_0.3_eV_of_the_conduction_band_bottom_percent": {"Nb 4d": 71, "Cl 3p": 23, "S 3p": 2, "the rest": 4}, "shares_of_the_highest_filled_state_percent": {"Nb 4d": 78, "Cl 3p": 10, "S 3p": 4, "Br 4p": 3, "the rest": 3}, "shares_of_the_lowest_empty_state_percent": {"Nb 4d": 72, "Cl 3p": 22, "S 3p": 1, "the rest": 5}}, "ground_state": {"method": "r²SCAN+rVV10", "program": "our DFT code", "energy_above_hull_meV_per_atom": 0, "magnetic_order": "none"}, "notes_on_the_results": {"notes": ["Part of Nb 4d lies far down, among the s bands, which pull its lower mark down to −9.0 eV, and can pull its centre too, which comes out at −2.82 eV, so neither is given as a value.", "The remaining notes are on the crystal's structure and ground state.", "At its size, the gap in r²SCAN+rVV10 is typically 20 to 40% too narrow, by our tests, and can be under half the real one."]}, "run_times": {"this_property": ["Our DFT code, r²SCAN+rVV10 single point with density of states (11 atoms, 100 k-points, 900-point k-mesh for the density of states): 23 s on 16 vCPUs (Intel Xeon)."]}}